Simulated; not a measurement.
{"formula": "V3AsN", "space_group": "Cmcm", "property": "plasma frequency and Fermi velocity", "method": {"name": "r²SCAN", "program": "The DFT code and BoltzTraP2 26.3.1", "known_error": "In our tests on 28 metals, its plasma frequencies missed the measured ones by 13% in the median and were mostly too high, most of all in the magnets Fe and FeSn, at 1.7 and 2.6 times the measured."}, "notes": ["BoltzTraP2 interpolated the bands from 736 irreducible k-points. The sums over the Fermi surface are at 300 K, without spin–orbit coupling. The plasma frequency is Drude's, unscreened. All electrons are taken to have one mean free path λ, which isn't calculated. Correlations that make electrons heavier are left out.", "These are the figures of the magnetic order that is given, and can change much with that order.", "The remaining notes are on the crystal's structure and ground state.", "r²SCAN can give a metal moments that are too large, or that the real one lacks, and can choose the wrong order."], "values": {"plasma_frequency_eV": 3.02, "rms_fermi_velocity_1e5_m_per_s": 2.68, "resistivity_times_mean_free_path_1e-16_ohm_m2": 15.0, "lowest_plasma_frequency_eV": 2.83, "highest_plasma_frequency_eV": 3.15, "resistivity_times_mean_free_path_along_best_axis_1e-16_ohm_m2": 13.9, "resistivity_times_mean_free_path_along_worst_axis_1e-16_ohm_m2": 17.1}, "structure": {"cell": {"a": 3.239, "b": 9.996, "c": 7.494}, "sites": [["V", "4c", 0, 0.0435, 0.25], ["V", "8f", 0, 0.3799, 0.0519], ["As", "4c", 0, 0.7412, 0.25], ["N", "4a", 0, 0, 0]], "relaxed_in": "r²SCAN", "starting_structure": "a calculated one from the Materials Project"}, "ground_state": {"method": "r²SCAN", "program": "dft", "energy_above_hull_meV_per_atom": 61, "magnetic_order": "antiferromagnetic"}, "notes_on_the_results": {"notes": ["The plasma frequency is 3.15 eV along b, 3.08 along a and 2.83 along c, with a root mean square of 3.02.", "The resistivity times λ is 13.9 × 10⁻¹⁶ Ω m² along a, 14.5 along b and 17.1 along c, with a harmonic mean of 15.0."]}, "run_times": {"this_property": ["r²SCAN single point with band energies, 5 runs (10 atoms, 750 k-points, spin-polarised): from 31 s (bands at 120 k-points) to 62 s (bands at 736 k-points) on 16 vCPUs (AMD EPYC), summing to 3.7 min.", "BoltzTraP2, band interpolation and Boltzmann transport, 3 runs (10 atoms, 14 bands): from 7 s (120 irreducible k-points) to 7 s (736 irreducible k-points) on 4 vCPUs (AMD EPYC), summing to 21 s.", "Together these used 60 vCPU-minutes."]}}